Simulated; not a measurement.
{"formula": "PbYF5", "space_group": "C2/c", "property": "relaxed structure and formation energy", "method": {"name": "r²SCAN", "program": "dft", "known_error": "On oxides and halides in our tests, it missed measured formation enthalpies by 0.07 eV per atom and volumes by 1% on average. Its competing phases and elements may have used any of our builds. Put on one zero, their energies agreed within 0.13 meV per atom in nine of ten, but about one magnetic run in fifty ended in another state."}, "notes": ["A learned potential took the relaxation's first steps, and DFT finished it. No distortion of lower symmetry was looked for, except any that an order of spins or orbitals brings, so the crystal may be unstable against one.", "The values with spin–orbit coupling rest on a further run, with no atom moved. All the others leave it out. In our tests on four compounds of Pb, formation energies lay 0.12 eV per atom below measured enthalpies on average without the coupling, and 0.03 below with it.", "The hull is built from a list of measured and predicted phases of these elements, in the same method. Most of those were relaxed by a learned potential and then loosely by DFT, which in a few left the potential's cell as it was.", "In our tests the cohesive energies of 22 transition metals missed by 0.4 eV per atom on average, and a compound carries its elements' errors in proportion.", "Without spin–orbit coupling, which lowers free atoms of Tl, Pb, Bi and Po, the cohesive energy is too high.", "A label such as F1 counts that element's sites, in the structure's order.", "The formation energy is relative to fcc Pb, hcp Y (ferromagnetic in r²SCAN, unlike the real metal; the moments lower that metal by about 40 meV per Y atom) and F₂ molecules.", "Our list of phases has no other structure of this formula, so none was compared.", "The gap of a halide in r²SCAN is typically 25 to 35% too narrow, by our tests.", "With spin–orbit coupling a gap in r²SCAN is usually too narrow, so it needn't be nearer the real one than the gap without."], "values": {"formation_energy_eV_per_atom": -3.661, "energy_above_hull_meV_per_atom": 20, "cohesive_energy_eV_per_atom": 5.28, "band_gap_eV": 5.66, "gap_is_direct": false, "least_direct_gap_eV": 5.83, "density_g_per_cm3": 6.63, "volume_Å3_per_atom": 14.0, "magnetic_order": "none", "formation_energy_with_spin_orbit_eV_per_atom": -3.605, "band_gap_with_spin_orbit_eV": 5.14, "least_direct_gap_with_spin_orbit_eV": 5.32, "dimensions_of_bonding": 3, "is_polar": false, "nearest_neighbours_Å": {"Y–F": 2.24, "Pb–F": 2.55}, "neighbours": {"Pb": "10 F (8 at 2.55 to 2.65 and 2 at 3.01 Å)", "Y": "8 F at 2.24 to 2.29 Å [YF₈ square antiprism]", "F1": "2 Y at 2.28 Å (142° apart) and 2 Pb at 3.01 Å", "F2": "1 Y at 2.29 Å and 3 Pb (1 at 2.55, 1 at 2.58 and 1 at 2.65 Å)", "F3": "2 Y at 2.24 and 2.27 Å (112° apart) and 1 Pb at 2.62 Å"}, "shortest_distances_of_other_pairs_Å": {"Y–Y": 3.73, "Pb–Y": 3.85}, "lowest_mixture_of_other_formulas": [{"formula": "Pb4Y3F17", "space_group": "P1", "share_of_atoms": 0.857, "formation_energy_eV_per_atom": -3.548, "structure_is_from": "the Materials Project"}, {"formula": "YF3", "space_group": "Pnma", "share_of_atoms": 0.143, "formation_energy_eV_per_atom": -4.486, "structure_is_from": "the Materials Project"}], "energy_above_that_mixture_meV_per_atom": 20}, "structure": {"cell": {"a": 4.306, "b": 15.825, "c": 5.759, "beta": 93.11}, "sites": [["Pb", "4e", 0, 0.1767, 0.25], ["Y", "4e", 0, 0.4249, 0.25], ["F", "4e", 0, 0.8781, 0.25], ["F", "8f", 0.0087, 0.3108, 0.0049], ["F", "8f", 0.2313, 0.4626, 0.5989]], "relaxed_in": "r²SCAN", "before_relaxation": {"source": "a calculated one from the Alexandria database", "space_group": "C2/c", "cell": {"a": 4.348, "b": 16.055, "c": 5.87, "beta": 93.43}, "sites": [["Pb", "4e", 0, 0.1772, 0.25], ["Y", "4e", 0, 0.4256, 0.25], ["F", "4e", 0, 0.8801, 0.25], ["F", "8f", 0.0093, 0.3111, 0.0066], ["F", "8f", 0.2286, 0.4618, 0.5991]]}}, "notes_on_the_results": {"notes": ["Through its 10 F, Pb shares faces with 2 Y, edges with 6 Pb and 3 Y, and corners with 2 Pb and 2 Y. Through its 8 F, Y shares faces with 2 Pb, edges with 3 Pb and 2 Y, and corners with 2 Pb and 2 Y.", "The relaxed crystal is itself among the listed phases, one from Alexandria.", "No moments survive from a start with parallel spins.", "The band gap is indirect, from a point near k = (0.43, 1, 0.4) to a point near k = (0.03, 0.92, 0.36). The least direct gap lies at a point near k = (0.04, 1, 0.34). Here k is in the reciprocal axes of the conventional cell."]}, "run_times": {"relaxation_and_ground_state": ["The learned potential PET-MAD, first guess at the structure, which DFT may not use (14 atoms): 16 s on 4 vCPUs (AMD EPYC).", "r²SCAN single point, 2 runs (14 atoms): 7 s (48 k-points, spin-polarised) and 8 s (36 k-points) on 4 vCPUs (Intel Xeon 6975P-C).", "r²SCAN relaxation, 2 runs (14 atoms): 11 s (48 k-points, 7 steps) and 42 s (216 k-points, 2 steps) on 4 vCPUs (Intel Xeon).", "r²SCAN single point with band energies, 3 runs (14 atoms, 48 k-points): from 7 s (bands at 15 k-points) to 27 s (bands at 122 k-points) on 4 vCPUs (Intel Xeon), summing to 50 s.", "r²SCAN+SOC single point with band energies, 2 runs (14 atoms, 36 k-points): 7 s (with a search for the band edges over many further k-points) and 9 s (bands at 14 k-points) on 16 vCPUs (AMD EPYC).", "Together these used 13 vCPU-minutes."]}}